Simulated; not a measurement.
{"material": "amorphous La₇₁Zr₂₉ oxynitride with 31% N", "family": "amorphous high-κ oxides", "design": {"base": "La", "second": "Zr", "second_percent": 29, "third": null, "third_percent": 0, "fourth": null, "fourth_percent": 0, "nitrogen": 31}, "nominal_atomic_percent": {"La": 29.29, "N": 18.21, "O": 40.54, "Zr": 11.96}, "method": "One cell of this glass, which learned potentials quenched from the melt and DFT then relaxed. One cell's values scatter about the glass's. Springs kept the hot anions from pairing. So fast a quench leaves more disorder than a real glass has, and the composition may really crystallise or unmix. VASP then calculated the cells in r²SCAN+rVV10 at one k-point, without spin. A cell counts as relaxed if no force is over 0.15 eV/Å. A learned potential proposes how the ions follow a strain or a field, and directions in which it slides are pinned. That can leave one cell's modulus a fifth too high. The moduli are Voigt's averages, an upper bound. Neighbours are counted within 1.32 times the cation's usual distance to its three nearest anions, and their means are over the cations. The mean bond length averages each kind of bond's median. The formation energy is from the elements' crystals and molecules, whose runs had their own cutoff and k-meshes, with no correction. The electrons' responses are plain r²SCAN's. The spectrum is of independent electrons on a finer mesh, with the empty bands raised by HSE06's shift. Tauc's line is fitted where α is 30,000 to 200,000 per cm, and no gap is given where it ends well below the cells' lowest transitions. The index is at 633 nm, from ε∞ in a finite field, with that spectrum's dispersion.", "check_against_measurements": {"summary": "Against measurements on dense films and bulk glasses of oxides and oxynitrides, this method's mean error, and its root-mean-square error in a change, were: density 1% low and 5% (45 cases); Young's modulus 18% low and 21% (29 cases); index 1% high and 3% (34 cases); dielectric constant κ 3% low and 37% (76 cases); Tauc gap 13% low and 23% (31 cases, and 1 with no value). Over amorphous materials of all sorts, they were 1% high and 2% for 50 bond lengths, and 1% high and 13% for 53 coordination numbers. No formation energy or thermal conductivity was compared.", "properties": {"density": {"bar": "met", "least_change_taken_as_resolved": "12%"}, "Young's modulus": {"bar": "missed, with an error in a change of 21% (23% among films), against a bar of 11% and 64% for predicting no change", "least_change_taken_as_resolved": "26%"}, "refractive index": {"bar": "missed, with an error in a change of 4.1% among films, against a bar of 3.5% and 19% for predicting no change", "least_change_taken_as_resolved": "7%"}, "dielectric constant κ": {"bar": "missed, with an error in a change of 37% (45% among films), against a bar of 15% and 90% for predicting no change", "least_change_taken_as_resolved": "57%"}, "Tauc gap": {"bar": "missed, with an error in a change of 23%, against a bar of 9% and 39% for predicting no change", "least_change_taken_as_resolved": "26%"}, "mean bond length": {"bar": "missed, with an error in a change of 2.7% among films, against a bar of 2% and 22% for predicting no change", "least_change_taken_as_resolved": "4%"}, "mean coordination number": {"bar": "missed, with an error in a change of 13% (15% among films), against a bar of 10% and 69% for predicting no change", "least_change_taken_as_resolved": "17%"}}}, "known_limit": "In the comparison with measurements, five of nine films with much La or Zr had a calculated κ of 1.6 to 1.8 times the measured one, though two of LaLuO₃ had a third too little. So a rise in κ that comes from adding either may not be real.", "atoms_in_the_cell": {"La": 28, "N": 18, "O": 39, "Zr": 12}, "density_g_per_cm3": 6.093, "youngs_modulus_gpa": 82.679, "mean_coordination": 5.85, "mean_bond_length_angstrom": 2.388, "formation_energy_ev_per_atom": -2.975, "bulk_modulus_gpa": 74.295, "shear_modulus_gpa": 31.448, "failures": [], "structure_from_the_learned_potential": {"cubic_cell_side_angstrom": 11.683, "positions_angstrom": {"La": [[7.196, 4.124, 2.526], [11.257, 9.256, 6.993], [3.429, 10.206, 9.663], [10.091, 2.578, 9.726], [0.906, 11.45, 4.521], [1.168, 1.404, 1.015], [0.983, 0.86, 7.999], [9.06, 0.958, 1.632], [10.637, 10.402, 10.303], [4.505, 1.281, 10.981], [10.025, 6.361, 5.082], [7.446, 0.416, 8.178], [6.169, 10.414, 2.504], [9.916, 2.143, 5.134], [4.007, 6.817, 7.207], [3.073, 9.872, 1.511], [6.199, 7.166, 4.148], [4.04, 2.229, 7.092], [7.308, 4.489, 7.272], [9.447, 6.527, 9.78], [10.405, 4.478, 1.03], [7.27, 8.589, 7.867], [1.346, 7.475, 9.37], [3.923, 4.849, 4.461], [4.046, 10.201, 5.879], [1.402, 6.566, 1.21], [5.558, 6.783, 0.259], [11.145, 9.623, 2.213]], "N": [[0.149, 5.85, 10.726], [2.104, 3.868, 5.589], [7.977, 2.164, 6.481], [8.2, 10.311, 0.997], [0.333, 3.272, 8.486], [4.081, 11.137, 3.537], [8.518, 3.167, 0.632], [3.412, 7.2, 4.83], [5.62, 4.227, 11.58], [10.678, 8.84, 4.591], [2.509, 5.204, 8.629], [11.622, 3.022, 11.435], [8.46, 4.366, 9.451], [5.548, 3.322, 8.777], [0.602, 6.836, 6.585], [5.01, 2.543, 4.649], [7.487, 8.097, 11.03], [2.201, 4.495, 2.415]], "O": [[5.856, 10.259, 9.08], [7.05, 1.199, 10.414], [1.554, 1.852, 3.46], [10.816, 3.074, 2.869], [5.062, 5.178, 2.433], [7.931, 8.688, 3.385], [11.254, 0.457, 6.208], [8.611, 6.688, 7.492], [1.234, 11.032, 2.235], [2.649, 11.673, 11.556], [0.967, 10.325, 8.833], [5.883, 8.56, 6.051], [3.363, 0.776, 8.834], [1.473, 8.374, 2.643], [10.049, 11.488, 3.594], [5.245, 10.687, 0.171], [0.188, 5.983, 3.562], [5.631, 0.445, 6.637], [3.913, 2.025, 1.657], [8.803, 9.94, 6.634], [10.51, 0.517, 8.98], [10.885, 0.03, 0.566], [8.479, 10.33, 9.431], [7.996, 2.097, 3.545], [2.747, 0.673, 5.791], [1.669, 9.531, 5.581], [3.314, 8.83, 7.902], [8.013, 5.42, 4.377], [3.297, 5.762, 0.004], [5.254, 6.433, 9.339], [5.594, 5.555, 6.042], [11.016, 4.217, 5.6], [10.808, 8.262, 9.1], [10.32, 7.741, 0.942], [5.272, 8.329, 2.106], [7.541, 6.338, 1.641], [7.241, 11.232, 4.383], [2.279, 8.527, 11.297], [2.998, 3.211, 10.945]], "Zr": [[1.231, 4.14, 10.155], [4.372, 4.67, 9.764], [3.591, 1.405, 3.663], [8.957, 10.024, 4.632], [7.06, 10.136, 10.897], [8.394, 8.132, 1.243], [1.465, 7.647, 4.705], [6.687, 1.404, 5.049], [7.173, 3.307, 10.659], [0.951, 4.733, 7.005], [3.776, 4.073, 1.155], [0.813, 3.911, 3.844]]}}, "structure_relaxed_by_dft": {"cubic_cell_side_angstrom": 11.689, "positions_angstrom": {"La": [[6.989, 3.985, 2.736], [11.161, 9.478, 7.076], [3.672, 10.009, 9.63], [10.005, 2.123, 9.528], [0.886, 0.093, 4.599], [0.744, 1.209, 0.852], [1.264, 0.593, 8.405], [8.991, 0.901, 2.159], [10.34, 10.192, 10.729], [4.246, 1.29, 11.142], [10.052, 6.334, 4.655], [6.82, 0.833, 8.391], [6.149, 10.291, 2.469], [9.977, 2.087, 5.643], [3.837, 6.744, 7.193], [2.849, 9.898, 1.479], [6.281, 7.243, 4.128], [3.895, 2.341, 6.879], [7.12, 4.579, 7.591], [9.312, 6.491, 9.937], [10.106, 4.323, 0.95], [7.032, 8.655, 7.899], [1.223, 7.465, 9.382], [3.808, 5.034, 4.378], [4.166, 10.294, 5.723], [1.208, 6.568, 1.111], [5.726, 6.68, 11.601], [10.952, 9.554, 2.608]], "N": [[0.079, 5.839, 10.683], [2.137, 3.741, 5.434], [7.978, 2.191, 6.724], [8.05, 10.401, 1.06], [0.131, 3.181, 8.295], [4.139, 11.22, 3.321], [8.198, 2.92, 1.019], [3.683, 7.651, 4.807], [5.48, 4.242, 11.529], [10.508, 8.713, 4.942], [2.47, 4.947, 8.51], [11.356, 2.962, 11.239], [8.418, 4.063, 9.685], [5.363, 3.144, 8.691], [1.079, 6.727, 6.409], [5.184, 2.688, 4.536], [7.65, 8.471, 10.674], [2.205, 4.721, 2.505]], "O": [[6.034, 10.43, 9.088], [6.553, 1.175, 10.778], [1.708, 1.896, 3.227], [10.965, 2.633, 2.597], [5.024, 5.292, 2.422], [8.369, 8.576, 3.24], [11.393, 0.302, 6.688], [8.256, 6.646, 7.842], [1.136, 10.95, 2.443], [2.496, 11.561, 11.572], [1.533, 9.901, 8.568], [6.65, 9.096, 5.413], [3.59, 0.575, 8.81], [1.287, 8.202, 2.751], [10.04, 11.437, 4.116], [5.127, 10.502, 0.14], [11.24, 5.498, 2.812], [5.588, 0.465, 6.459], [4.128, 2.253, 1.653], [8.785, 10.019, 6.907], [11.524, 0.343, 10.062], [10.674, 11.455, 1.013], [8.629, 11.463, 9.815], [8.254, 2.388, 3.949], [2.916, 0.735, 5.579], [1.726, 9.789, 5.536], [4.42, 8.844, 7.693], [7.959, 5.621, 4.083], [3.286, 5.864, 11.62], [5.248, 6.19, 9.181], [5.53, 5.682, 6.067], [11.077, 4.221, 5.357], [10.768, 8.292, 9.135], [10.311, 8.267, 0.75], [6.139, 8.019, 1.796], [8.127, 6.155, 0.608], [7.378, 11.493, 4.045], [2.215, 8.492, 11.277], [2.765, 3.246, 10.979]], "Zr": [[0.966, 4.05, 10.052], [4.212, 4.496, 9.705], [3.711, 1.479, 3.525], [8.664, 9.916, 4.909], [7.065, 10.516, 10.94], [8.292, 8.198, 1.088], [1.696, 7.949, 4.791], [6.783, 1.488, 5.105], [7.114, 3.173, 10.992], [0.972, 4.615, 6.85], [3.702, 4.249, 1.122], [0.722, 3.774, 3.604]]}}, "run_times": ["melt and quench on the learned potential PET-MAD-S 1.6 (with VASP's single points, to correct its pressure), 6 runs (97 to 104 atoms): 4,704 to 13,498 s each on 4 vCPUs (AMD EPYC, Intel Xeon).", "r²SCAN+rVV10 relaxation in VASP, 6 runs (97 to 104 atoms): 1,159 to 6,214 s each on 16 vCPUs (AMD EPYC, Intel Xeon).", "r²SCAN response to a field in VASP, 4 runs (97 to 104 atoms): 4,698 to 8,939 s each on 16 vCPUs (AMD EPYC).", "r²SCAN+rVV10 force constants in VASP, 4 runs (97 to 104 atoms): 1,367 to 3,617 s each on 16 vCPUs (AMD EPYC, Intel Xeon).", "r²SCAN+rVV10 elastic constants in VASP, 5 runs (97 to 104 atoms): 1,809 to 4,937 s each on 16 vCPUs (AMD EPYC, Intel Xeon).", "HSE06 levels in VASP, 4 runs (97 to 104 atoms): 457 to 1,653 s each on 16 vCPUs (AMD EPYC, Intel Xeon).", "r²SCAN optical spectrum in VASP, 4 runs (97 to 104 atoms): 1,153 to 3,644 s each on 16 vCPUs (AMD EPYC, Intel Xeon).", "r²SCAN+rVV10 elastic constants in VASP, with no result: 3,368 s on 16 vCPUs (AMD EPYC)."]}